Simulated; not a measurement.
{"formula": "Sc6ZnP2S3", "space_group": "C2/m", "property": "plasma frequency and Fermi velocity", "method": {"name": "r²SCAN", "program": "The DFT code and BoltzTraP2 26.3.1", "known_error": "In our tests on 28 metals, its plasma frequencies missed the measured ones by 13% in the median and were mostly too high, most of all in the magnets Fe and FeSn, at 1.7 and 2.6 times the measured."}, "notes": ["BoltzTraP2 interpolated the bands from 1897 irreducible k-points. The sums over the Fermi surface are at 300 K, without spin–orbit coupling. The plasma frequency is Drude's, unscreened. All electrons are taken to have one mean free path λ, which isn't calculated. Correlations that make electrons heavier are left out."], "structure": {"cell": {"a": 16.396, "b": 3.697, "c": 7.566, "beta": 104.71}, "sites": [["Sc", "4i", 0.1684, 0, 0.0866], ["Sc", "4i", 0.1708, 0, 0.5753], ["Sc", "4i", 0.499, 0, 0.2599], ["Zn", "2a", 0, 0, 0], ["P", "4i", 0.3351, 0, 0.6698], ["S", "2c", 0, 0, 0.5], ["S", "4i", 0.3315, 0, 0.17]], "relaxed_in": "r²SCAN", "starting_structure": "a calculated one from the Alexandria database"}, "values": {"plasma_frequency_eV": 2.46, "rms_fermi_velocity_1e5_m_per_s": 3.48, "resistivity_times_mean_free_path_1e-16_ohm_m2": 31.5, "lowest_plasma_frequency_eV": 2.17, "highest_plasma_frequency_eV": 2.65, "resistivity_times_mean_free_path_along_best_axis_1e-16_ohm_m2": 27.3, "resistivity_times_mean_free_path_along_worst_axis_1e-16_ohm_m2": 39.3}, "ground_state": {"method": "r²SCAN", "program": "dft", "energy_above_hull_meV_per_atom": 64, "magnetic_order": "none"}, "notes_on_the_results": {"notes": ["The plasma frequency is 2.65 eV along b, 2.55 at 2° from the normal to the ab plane and 2.17 at 2° from a, with a root mean square of 2.46. On their own k-mesh, these sums have 0.35 states per eV and atom at the Fermi level.", "The resistivity times λ is 27.3 × 10⁻¹⁶ Ω m² along b, 30.1 at 11° from the normal to the ab plane and 39.3 at 11° from a, with a harmonic mean of 31.5."]}, "run_times": {"this_property": ["r²SCAN single point with band energies, 7 runs (12 atoms, 240 k-points): from 13 s (bands at 112 k-points) to 80 s (bands at 1,897 k-points) on 16 vCPUs (Intel Xeon), summing to 3.2 min.", "BoltzTraP2, band interpolation and Boltzmann transport, 4 runs (12 atoms, 5 bands): from 2 s (112 irreducible k-points) to 9 s (1,897 irreducible k-points) on 4 vCPUs (AMD EPYC), summing to 16 s.", "Together these used 52 vCPU-minutes."]}}